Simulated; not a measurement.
{"subject": "A step of wet etching: the Si–Si bond of SiF₃–SiH₂SiH₃, attacked in water by HF, with 3 further water molecules", "context": "The cluster is a free molecule that stands for one site of silicon, with no lattice to hold it. The etchant is met in dilute HF. Clusters and etchants are crossed systematically, so this needn't be a workable etch, and one step's rate isn't a film's etch rate.", "cluster_smiles": "F[Si:1](F)(F)[SiH2:2][SiH3]", "etchant_smiles": "[FH:3]", "numbered_atoms": "1 is the centre, 2 leaves it, and 3 or an atom like it attacks. Protons on N, O, S and halogens are free to move, so the names are of the starting forms.", "total_charge": 0, "method": {"search": "A learned potential (OrbMol-v2), with a correction for the solvent that we fitted to DFT, searched at random for the complexes, intermediates and saddles, with protons passing directly or by way of the other molecules. It kept only paths on which the named etchant breaks the named bond, though a water may bind the centre too, and which leave the cluster's other bonds whole. So an attack by another of the molecules, on another bond or on a capping group may be faster. Most of that search ran on a quicker network that we taught to copy the potential, which then refined the lowest. All structures are closed shells, so no path by way of radicals, or of the solid's own electrons and holes, was searched.", "structures_and_vibrations": "B3LYP-D4 in PySCF, in a C-PCM continuum of water with SMD's radii (but at least 2 Å for metals), then converged the lowest candidates, followed each saddle downhill to both its ends by relaxations in short steps, and gave the vibrations, by differences of its forces. Its basis is def2-SVP on H to F, and def2-TZVP on heavier atoms without the main groups' f functions, with diffuse functions on N, chalcogens and halogens. Every structure, vibration and energy here is from DFT or beyond. ", "energies": "Final energies are single points by PySCF, in the def2-TZVPD basis with density fitting, in SMD's continuum of water at 25 °C, with SMD18's radii for Br and I and at least 2 Å for each metal. Elements past Kr have def2's scalar-relativistic core potentials, and there is no other relativity, no spin–orbit coupling and no counterpoise correction. The second continuum is C-PCM, with 1.2 times the van der Waals radii (1.32 Å for H, and at least 2.4 Å for metals) and no surface tensions. The values in a vacuum are on the same structures. There most ions with two or more negative charges don't bind their last electrons, which only the basis holds in. CCSD(T) is a composite estimate of its basis limit in a vacuum, with ωB97M-V's solvation energy added: Hartree–Fock in quadruple zeta, MP2's correlation extrapolated from triple and quadruple zeta (both by PySCF), and Psi4's DLPNO-CCSD(T) less its local MP2 in triple zeta, with its normal cut-offs, but for a tight one on pairs and looser ones on triples. The bases are jun-cc-pV(n+d)Z for H, B to F and Al to Cl, cc-pwCVnZ for the d block, and aug-cc-pwCVnZ less its highest diffuse shell for the heavier p block, with core potentials from Cu on. The d block's outer cores and the heavier p block's d shells are correlated, and other cores are frozen. On 14 small reactions of ours, the local approximation was 0.014 eV (0.6% of their mean size) from canonical CCSD(T) on average, and at most 0.04 eV (3%), and bound every complex a little too weakly.", "charges_and_bond_orders": "Charges, Wiberg's bond orders (both in intrinsic atomic orbitals) and frontier levels are ωB97M-V's in SMD. Atoms are numbered by their lines in that point's own structure, and angles are in degrees.", "free_energies": "A free energy adds to each method's energy the zero-point and thermal terms of a rigid rotor and harmonic oscillator, with Grimme's free-rotor entropy for soft modes, at 1 mol/L. Each state is the lowest arrangement that was found for it, with no symmetry number or entropy of conformers, so values are for one bond. Changes of conformer and of hydrogen bonds, the moves of protons away from an intermediate's centre or within the reactants' and products' complexes, and a metal's uptake of water are all taken to be fast.", "barriers_and_rates": "The barrier is the largest rise in free energy along the path, from the separate reactants, their complex, or any intermediate that is reached before that rise's top. B3LYP-D4, with estimated thermal terms, judges which minima off the path are so reached. But where such a minimum seemed deep enough to raise the barrier, and its way in lay within about 30 kJ/mol of that top, ωB97M-V at 25 °C settles it for all methods. Every method's barrier is along the path that is lowest by ωB97M-V, which needn't be its own lowest. Rates are Eyring's, with no tunnelling or recrossing. The continuum is that of pure water at 25 °C at every temperature, which is a rough stand-in for a hot or concentrated bath, and its own entropy is counted in the energy. Bringing molecules together costs a gas's entropy here, so a barrier from the separate reactants probably grows too fast with temperature, by roughly 15 kJ/mol in 100 K, and these rates give no reliable activation energy."}, "known_errors": "These calculations missed their check against measurements, in every method. On 31 measured rates of molecules in water, ωB97M-V's barriers are 13 kJ/mol (17%) off on average, which is over a hundredfold in rate. It orders 49 of 53 clearly different pairs of molecules' rates rightly, but its differences are about as far off as the measured ones are large. Against 19 etch rates of Si, Ge and their compounds, each taken as one site's barrier, it's 27 kJ/mol (30%) off, and orders only 16 of 21 clear pairs rightly, so it doesn't predict selectivities. Its 22 activation energies are 30 kJ/mol (51%) too low on average. No molecule tested an oxidation, fluoride's attack on Si, or any bond of Si or Ge but Si–O, and nothing tested HfO₂, ZrO₂, a low-k film or any III–V compound but AlN. For Si–Si and Si–H bonds, ωB97M-V's barriers are 4 kJ/mol (5%) off on average against five etch rates of silicon, in baths with no oxidant. In our own tests, three new searches in place of the one, with an earlier and less thorough way of following them up, moved 102 barriers by 4 kJ/mol (6%) on average, 13 of them by over 10, and by at most 26. Converging and vibrating the structures again in a triple-zeta basis on every atom moved 21 smaller cases' barriers by 1.2 kJ/mol (1.4%) on average, and by at most 4. The forces leave out the grid's response. Adding it, on a finer grid, moved 34 structures' free energies by 0.3 kJ/mol on average (0.4% of a typical barrier), and by at most 3.", "separate_reactants": {"about": "The zero of every level is the cluster alone at 1 mol/L, and the etchant together with its waters at 1 mol/L, each in the continuum.", "cluster": {"centre": "Si2", "centre's_charge": 1.7, "centre's_neighbours": [{"atoms": "Si2–Si5", "group": "SiH₂(Si), which leaves", "length_ang": 2.327, "bond_order": 0.93, "charge": 0.14}, {"atoms": "Si2–F1", "group": "F", "length_ang": 1.604, "bond_order": 0.64, "charge": -0.58, "hydrogen_bonds_accepted": 0, "angle_from_the_leaving_atom": 113}, {"atoms": "Si2–F3", "group": "F", "length_ang": 1.604, "bond_order": 0.64, "charge": -0.58, "hydrogen_bonds_accepted": 0, "angle_from_the_leaving_atom": 113}, {"atoms": "Si2–F4", "group": "F", "length_ang": 1.604, "bond_order": 0.65, "charge": -0.57, "hydrogen_bonds_accepted": 0, "angle_from_the_leaving_atom": 115}], "highest_filled_eV": -10.475, "lowest_empty_eV": 0.855}, "etchant_with_its_waters": {"molecules": "HF + 3 H₂O", "highest_filled_eV": -11.694}}, "mechanism": "associative: the centre takes a new group, and the bond breaks afterwards", "lowest_path_found": [{"point": "the reactants' complex", "molecules": "Si₃H₅F₃ + HF + 3 H₂O", "free_energy_at_25_C_kJ_per_mol": {"ωB97M-V": 20.4, "PBE0-D3(BJ)": 23.4, "r²SCAN-D4": 17.1, "LC-ωPBE-D3(BJ)": 22.3, "CCSD(T)": 26.8, "ωB97M-V in C-PCM": 28.3}, "energy_without_thermal_terms_by_ωB97M-V_kJ_per_mol": -27.3, "centre": "Si2", "centre's_charge": 1.68, "centre's_neighbours": [{"atoms": "Si2–Si5", "group": "SiH₂(Si), which leaves", "length_ang": 2.327, "bond_order": 0.93, "charge": 0.15}, {"atoms": "Si2–F1", "group": "F", "length_ang": 1.615, "bond_order": 0.63, "charge": -0.59, "hydrogen_bonds_accepted": 0, "angle_from_the_leaving_atom": 110}, {"atoms": "Si2–F3", "group": "F", "length_ang": 1.606, "bond_order": 0.64, "charge": -0.58, "hydrogen_bonds_accepted": 0, "angle_from_the_leaving_atom": 116}, {"atoms": "Si2–F4", "group": "F", "length_ang": 1.604, "bond_order": 0.65, "charge": -0.57, "hydrogen_bonds_accepted": 0, "angle_from_the_leaving_atom": 118}]}, {"point": "saddle 1", "what": "Between the two ends of its descents, Si2–F7 forms, H16 moves from F7 to O10 and H17 moves from O10 to O8.", "unstable_mode_per_cm": "65i", "that_mode_mostly_changes": ["F7–H16", "Si2–F7", "O10–H16", "O8–H17"], "free_energy_at_25_C_kJ_per_mol": {"ωB97M-V": 23.8, "PBE0-D3(BJ)": 26.7, "r²SCAN-D4": 18.8, "LC-ωPBE-D3(BJ)": 25.3, "CCSD(T)": 33.4, "ωB97M-V in C-PCM": 33.4}, "energy_without_thermal_terms_by_ωB97M-V_kJ_per_mol": -25.3, "centre": "Si2", "centre's_charge": 1.68, "centre's_neighbours": [{"atoms": "Si2–Si5", "group": "SiH₂(Si), which leaves", "length_ang": 2.325, "bond_order": 0.93, "charge": 0.15}, {"atoms": "Si2–F1", "group": "F", "length_ang": 1.622, "bond_order": 0.61, "charge": -0.59, "hydrogen_bonds_accepted": 0, "angle_from_the_leaving_atom": 108}, {"atoms": "Si2–F3", "group": "F", "length_ang": 1.608, "bond_order": 0.64, "charge": -0.58, "hydrogen_bonds_accepted": 0, "angle_from_the_leaving_atom": 118}, {"atoms": "Si2–F4", "group": "F", "length_ang": 1.607, "bond_order": 0.64, "charge": -0.58, "hydrogen_bonds_accepted": 0, "angle_from_the_leaving_atom": 119}, {"atoms": "Si2–F7", "group": "F", "length_ang": 2.543, "bond_order": 0.1, "charge": -0.58, "hydrogen_bonds_accepted": 2, "angle_from_the_leaving_atom": 73}], "other_changing_bonds": [{"atoms": "F7–H16", "length_ang": 1.16, "bond_order": 0.39}, {"atoms": "O8–H17", "length_ang": 1.59, "bond_order": 0.16}, {"atoms": "O10–H16", "length_ang": 1.19, "bond_order": 0.44}], "other_imaginary_modes_counted_as_real_per_cm": ["4i"]}, {"point": "intermediate 1", "what": "an adduct", "molecules": "Si₃H₅F₄⁻ + H₃O⁺ + 2 H₂O", "free_energy_at_25_C_kJ_per_mol": {"ωB97M-V": 2.4, "PBE0-D3(BJ)": 4.8, "r²SCAN-D4": -0.5, "LC-ωPBE-D3(BJ)": 3.1, "CCSD(T)": 13.0, "ωB97M-V in C-PCM": 19.7}, "energy_without_thermal_terms_by_ωB97M-V_kJ_per_mol": -57.2, "centre": "Si2", "centre's_charge": 1.7, "centre's_neighbours": [{"atoms": "Si2–Si5", "group": "SiH₂(Si), which leaves", "length_ang": 2.342, "bond_order": 0.89, "charge": 0.1}, {"atoms": "Si2–F1", "group": "F", "length_ang": 1.762, "bond_order": 0.44, "charge": -0.61, "hydrogen_bonds_accepted": 1, "angle_from_the_leaving_atom": 91}, {"atoms": "Si2–F3", "group": "F", "length_ang": 1.653, "bond_order": 0.57, "charge": -0.59, "hydrogen_bonds_accepted": 1, "angle_from_the_leaving_atom": 121}, {"atoms": "Si2–F4", "group": "F", "length_ang": 1.638, "bond_order": 0.61, "charge": -0.6, "hydrogen_bonds_accepted": 0, "angle_from_the_leaving_atom": 126}, {"atoms": "Si2–F7", "group": "F", "length_ang": 1.699, "bond_order": 0.51, "charge": -0.65, "hydrogen_bonds_accepted": 0, "angle_from_the_leaving_atom": 91}]}, {"point": "saddle 2", "what": "Between the two ends of its descents, Si2–Si5 breaks and H18 moves from O8 to Si5.", "unstable_mode_per_cm": "69i", "that_mode_mostly_changes": ["Si2–Si5"], "free_energy_at_25_C_kJ_per_mol": {"ωB97M-V": 92.3, "PBE0-D3(BJ)": 94.8, "r²SCAN-D4": 84.0, "LC-ωPBE-D3(BJ)": 111.9, "CCSD(T)": 99.1, "ωB97M-V in C-PCM": 104.2}, "energy_without_thermal_terms_by_ωB97M-V_kJ_per_mol": 46.6, "centre": "Si2", "centre's_charge": 2.15, "centre's_neighbours": [{"atoms": "Si2–Si5", "group": "SiH₂(Si), which leaves", "length_ang": 3.389, "bond_order": 0.13, "charge": -0.29}, {"atoms": "Si2–F1", "group": "F", "length_ang": 1.577, "bond_order": 0.67, "charge": -0.56, "hydrogen_bonds_accepted": 0, "angle_from_the_leaving_atom": 79}, {"atoms": "Si2–F3", "group": "F", "length_ang": 1.577, "bond_order": 0.67, "charge": -0.56, "hydrogen_bonds_accepted": 0, "angle_from_the_leaving_atom": 80}, {"atoms": "Si2–F4", "group": "F", "length_ang": 1.59, "bond_order": 0.66, "charge": -0.57, "hydrogen_bonds_accepted": 0, "angle_from_the_leaving_atom": 172}, {"atoms": "Si2–F7", "group": "F", "length_ang": 1.578, "bond_order": 0.67, "charge": -0.55, "hydrogen_bonds_accepted": 0, "angle_from_the_leaving_atom": 68}], "other_changing_bonds": [{"atoms": "Si5–H18", "length_ang": 2.138, "bond_order": 0.24}, {"atoms": "O8–H18", "length_ang": 1.052, "bond_order": 0.62}]}, {"point": "the products' complex", "molecules": "SiH₄O₂F₄ + Si₂H₆ + H₂O", "free_energy_at_25_C_kJ_per_mol": {"ωB97M-V": -105.7, "PBE0-D3(BJ)": -71.9, "r²SCAN-D4": -97.4, "LC-ωPBE-D3(BJ)": -90.4, "CCSD(T)": -97.2, "ωB97M-V in C-PCM": -95.4}, "energy_without_thermal_terms_by_ωB97M-V_kJ_per_mol": -163.1, "centre": "Si2", "centre's_charge": 2.01, "centre's_neighbours": [{"atoms": "Si2–Si5", "group": "SiH₃(Si), which leaves", "length_ang": 4.345, "bond_order": 0, "charge": 0.39}, {"atoms": "Si2–F1", "group": "F", "length_ang": 1.665, "bond_order": 0.53, "charge": -0.62, "hydrogen_bonds_accepted": 0}, {"atoms": "Si2–F3", "group": "F", "length_ang": 1.653, "bond_order": 0.56, "charge": -0.62, "hydrogen_bonds_accepted": 0}, {"atoms": "Si2–F4", "group": "F", "length_ang": 1.663, "bond_order": 0.55, "charge": -0.63, "hydrogen_bonds_accepted": 0}, {"atoms": "Si2–F7", "group": "F", "length_ang": 1.662, "bond_order": 0.54, "charge": -0.63, "hydrogen_bonds_accepted": 0}, {"atoms": "Si2–O9", "group": "OH₂", "length_ang": 1.963, "bond_order": 0.35, "charge": -0.67, "hydrogen_bonds_accepted": 0}, {"atoms": "Si2–O10", "group": "OH₂", "length_ang": 1.864, "bond_order": 0.42, "charge": -0.69, "hydrogen_bonds_accepted": 0}], "imaginary_modes_counted_as_real_per_cm": ["40i"]}], "barrier": {"at_25_C_kJ_per_mol": {"ωB97M-V": 92.3, "PBE0-D3(BJ)": 94.8, "r²SCAN-D4": 84.5, "LC-ωPBE-D3(BJ)": 111.9, "CCSD(T)": 99.1, "ωB97M-V in C-PCM": 104.2}, "range_over_the_methods_kJ_per_mol": 27.4, "that_range_as_percent_of_ωB97M-V's_barrier": 30, "by_ωB97M-V_it_runs": "from the separate reactants to saddle 2", "its_parts_by_ωB97M-V_kJ_per_mol": {"energy_in_a_vacuum": 81.4, "the_continuum": -34.8, "zero_point_energy": -0.4, "thermal_enthalpy": 3.2, "minus_T_times_entropy": 42.9}, "the_same_rise_by_the_structures'_B3LYP-D4_kJ_per_mol": 125.0}, "rates": [{"celsius": 25, "barrier_by_ωB97M-V_kJ_per_mol": 92.3, "log10_of_the_rate_per_second_with_1_mol_per_L_of_etchant": {"ωB97M-V": -3.4, "PBE0-D3(BJ)": -3.8, "r²SCAN-D4": -2.0, "LC-ωPBE-D3(BJ)": -6.8, "CCSD(T)": -4.6, "ωB97M-V in C-PCM": -5.5}, "log10_of_the_dilute_rate_constant_from_the_separate_reactants_by_ωB97M-V_L_per_mol_s": -3.4}, {"celsius": 80, "barrier_by_ωB97M-V_kJ_per_mol": 101.2, "log10_of_the_rate_per_second_with_1_mol_per_L_of_etchant": {"ωB97M-V": -2.1, "PBE0-D3(BJ)": -2.5, "r²SCAN-D4": -0.9, "LC-ωPBE-D3(BJ)": -5.0, "CCSD(T)": -3.1, "ωB97M-V in C-PCM": -3.9}}], "net_reaction": {"about": "That bond's reaction with the neutral reagent, between separate molecules in the continuum with no explicit water, each at 1 mol/L but for water, which is pure. Against eight measured equilibria, ωB97M-V's net reactions are 28 kJ/mol (109%) too favourable for the four in which HF replaces a borate's OH, and 6 (47%) off on average for the rest. Against the NBS tables (Wagman et al., J. Phys. Chem. Ref. Data 11, Suppl. 2, 1982), ωB97M-V in SMD hydrates a lone HF 14 kJ/mol (43%) too weakly, and a water 4 kJ/mol (16%) too strongly, which by itself makes the side with HF too high.", "smiles": "F + F[Si](F)(F)[SiH2][SiH3] >> F[Si](F)(F)F + [SiH3][SiH3]", "free_energy_at_25_C_kJ_per_mol": {"ωB97M-V": -128.7, "PBE0-D3(BJ)": -110.7, "r²SCAN-D4": -130.2, "LC-ωPBE-D3(BJ)": -113.2, "CCSD(T)": -131.5, "ωB97M-V in C-PCM": -131.1}, "energy_without_thermal_terms_by_ωB97M-V_kJ_per_mol": -119.2}, "other_saddles_or_held_points": {"about": "These are the structures' own B3LYP-D4 energies, with no thermal terms, above the reactants' complex. None is on the paths above.", "list": [{"between": ["the reactants' complex", "an adduct"], "is_a_saddle": true, "energy_kJ_per_mol": 42.4, "changing_bonds_ang": ["Si–F 2.38", "Si–O 1.94", "F–H 1.05", "O–H 1.34"]}, {"between": ["the products' complex", "an adduct"], "is_a_saddle": true, "energy_kJ_per_mol": 86.7, "changing_bonds_ang": ["Si–Si 3.11", "Si–H 2.13", "O–H 1.06"]}, {"between": ["the products' complex", "an intermediate with the bond broken and a new group on the centre"], "is_a_saddle": false, "energy_kJ_per_mol": 99.9, "changing_bonds_ang": ["Si–O 3.37"]}]}, "starts_in_the_search": 8368, "doubts": ["Some of these results are doubtful; see the notes after them."], "series": ["SiF₃ bound to a larger piece of Si or SiGe, in which what changes is the group that leaves", "SiF₃–SiH₂SiH₃ with each etchant"], "structures_ang": {"the separate cluster": ["F 1.133 -1.491 1.855", "Si 0.389 -1.768 0.461", "F -1.086 -2.248 0.869", "F 1.097 -3.078 -0.134", "Si 0.393 0.081 -0.953", "Si -0.690 1.845 0.158", "H -0.310 -0.342 -2.189", "H 1.820 0.372 -1.241", "H 0.030 2.136 1.423", "H -2.086 1.442 0.460", "H -0.690 3.050 -0.709"], "the reactants' complex": ["F 3.805 -0.892 2.017", "Si 2.409 -1.083 1.228", "F 2.810 -0.684 -0.275", "F 2.213 -2.675 1.242", "Si 0.760 0.221 2.226", "Si 0.300 2.073 0.858", "F 0.121 -1.445 -0.213", "O -2.270 0.385 -2.467", "O -2.568 -0.743 0.024", "O 0.218 -0.519 -2.396", "H -0.423 -0.630 2.491", "H 1.333 0.677 3.521", "H 1.559 2.833 0.651", "H -0.688 2.948 1.539", "H -0.239 1.649 -0.454", "H 0.204 -1.026 -1.192", "H -0.702 -0.136 -2.530", "H -2.851 -0.064 -3.099", "H -1.638 -1.041 0.087", "H -2.511 0.017 -1.580", "H -2.673 -0.101 0.743", "H 0.830 0.234 -2.421"], "saddle 1": ["F 3.704 -1.053 2.087", "Si 2.323 -1.123 1.239", "F 2.844 -0.703 -0.224", "F 2.049 -2.705 1.210", "Si 0.761 0.259 2.268", "Si 0.238 2.057 0.846", "F 0.203 -1.232 -0.160", "O -2.221 0.320 -2.476", "O -2.518 -0.954 -0.069", "O 0.288 -0.330 -2.326", "H -0.425 -0.559 2.618", "H 1.390 0.748 3.524", "H 1.384 2.324 -0.060", "H -0.024 3.274 1.658", "H -0.962 1.747 0.034", "H 0.290 -0.783 -1.226", "H -0.669 -0.025 -2.489", "H -2.716 -0.147 -3.167", "H -1.553 -1.099 0.038", "H -2.473 -0.121 -1.624", "H -2.761 -0.355 0.653", "H 0.850 0.462 -2.353"], "intermediate 1": ["F 0.016 0.928 2.088", "Si 0.191 -0.813 2.303", "F 1.747 -0.666 1.762", "F 0.065 -0.575 3.918", "Si -1.580 -1.213 0.824", "Si -0.680 -1.801 -1.265", "F 0.423 -2.480 2.532", "O 0.669 2.183 -0.077", "O -1.244 2.115 -1.775", "O 2.574 0.585 -0.642", "H -2.408 -2.354 1.303", "H -2.471 -0.034 0.649", "H 0.290 -2.918 -1.109", "H 0.037 -0.648 -1.870", "H -1.741 -2.235 -2.214", "H 2.462 -0.024 0.113", "H -0.091 2.148 -0.770", "H 0.344 1.765 0.770", "H -1.081 1.455 -2.469", "H -1.348 2.958 -2.246", "H 1.442 1.574 -0.395", "H 2.386 0.050 -1.430"], "saddle 2": ["F -0.860 1.259 2.644", "Si -0.099 0.093 3.383", "F 1.343 -0.217 2.824", "F 0.167 0.671 4.840", "Si -0.936 -1.448 0.483", "Si -0.989 -1.614 -1.871", "F -0.979 -1.193 3.634", "O 0.865 1.132 0.085", "O -0.675 2.502 -1.470", "O 2.757 0.100 -1.339", "H -0.499 -2.850 0.845", "H -2.416 -1.531 0.785", "H 0.396 -1.712 -2.434", "H -1.560 -0.369 -2.479", "H -1.746 -2.739 -2.506", "H 2.354 -0.526 -1.965", "H 0.262 1.696 -0.519", "H 0.289 0.301 0.375", "H -1.242 1.873 -1.949", "H -1.291 3.070 -0.979", "H 1.627 0.762 -0.490", "H 3.231 0.740 -1.895"], "the products' complex": ["F 0.635 0.957 0.116", "Si 0.381 -0.203 1.282", "F 0.922 -1.463 0.360", "F 1.845 0.088 2.016", "Si 0.693 -0.870 -3.000", "Si 2.595 0.383 -2.429", "F -0.165 -1.145 2.538", "O -3.366 -0.313 2.138", "O -0.383 1.277 2.320", "O -1.329 -0.405 0.568", "H 0.897 -2.313 -2.707", "H 0.448 -0.735 -4.463", "H 3.195 -0.046 -1.143", "H 2.273 1.832 -2.362", "H 3.621 0.199 -3.493", "H -0.356 1.178 3.288", "H -2.146 -0.348 1.178", "H -3.485 0.568 2.528", "H -0.033 2.161 2.113", "H -4.204 -0.504 1.687", "H -1.512 0.101 -0.242", "H -0.525 -0.401 -2.294"]}, "notes_on_the_results": {"doubts": ["The structures' own method gives a barrier 33 kJ/mol higher, so ωB97M-V's own saddle may lie elsewhere."]}, "run_times": ["search by a learned potential (OrbMol-v2) plus a model of solvation, 3 runs (11 to 22 atoms): 16 to 1,247 s each on 16 vCPUs (AMD EPYC).", "convergence of saddles, with the descents to their ends, by B3LYP-D4 in C-PCM water, in PySCF, 6 runs (22 atoms): 420 to 1,189 s each on 8 vCPUs (AMD EPYC, Intel Xeon).", "relaxation of the lowest candidates by B3LYP-D4 in C-PCM water, in PySCF, 5 runs (22 atoms): 86 to 305 s each on 8 vCPUs (AMD EPYC, Intel Xeon).", "vibrations by B3LYP-D4 in C-PCM water, in PySCF, 6 runs (22 atoms): 458 to 619 s each on 16 vCPUs (AMD EPYC, Intel Xeon).", "def2-TZVPD single points in PySCF, in four functionals in SMD water, and in ωB97M-V also in C-PCM and a vacuum, 14 runs (2 to 22 atoms): 11 to 817 s each on 4 vCPUs (AMD EPYC, Intel Xeon).", "relaxation of the lowest candidates by B3LYP-D4 in C-PCM water, in PySCF, 5 runs (2 to 11 atoms): 12 to 117 s each on 4 vCPUs (AMD EPYC, Intel Xeon).", "vibrations by B3LYP-D4 in C-PCM water, in PySCF, 5 runs (2 to 11 atoms): 7 to 250 s each on 4 vCPUs (AMD EPYC, Intel Xeon).", "search by a learned potential (OrbMol-v2) plus a model of solvation, 3 runs (2 to 8 atoms): 11 to 22 s each on 4 vCPUs (AMD EPYC, Intel Xeon)."]}